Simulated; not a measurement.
{"material": "amorphous Al₀.₆Sc₀.₄O₁.₅ on GaN", "family": "amorphous insulators on GaN and silicon carbide", "design": {"channel": "GaN", "host": "Al", "guest": "Sc", "share": 0.4, "nitrogen": 0}, "what": "one cell of amorphous Al₀.₆Sc₀.₄O₁.₅", "formula": "Al29Sc19O72", "method": "Quenched from the melt with the learned potential PET-MAD, which also gave the vibrations, and relaxed with its cell in r²SCAN (our DFT code). The gap with vibrations is from one snapshot, so its difference from the gap at rest is noisy. A gap is at Γ. It passes over one filled level for every 20 anions, and up to as many empty ones that are spread over fewer than ten atoms. Our DFT code is version 0.2.0, and VASP is version 6.6.1, in our patched build r10. PET-MAD gives forces in two ways, as the gradient of its energy and by a quicker direct prediction, which needn't agree with it. This cell was quenched with the gradient, and the glasses in the method's own check against measurements with the direct forces. The optical permittivity is from r²SCAN in VASP.", "check_against_measurements": {"summary": "Barriers for holes were compared with 18 photoemission values from three groups, mostly of simple oxides on GaN. A change of insulator within one group's values was 0.63 eV off, against 1.03 eV for predicting no change, but among the metal oxides alone it was hardly better than predicting no change. Barriers for electrons failed the same check (1.6 eV off, no better than no change), and oxynitrides, the interface's own dipole and the other properties are unchecked.", "properties": {"barrier for holes": {"bar": "missed, with an error in a change of 0.63 eV, where 0.5 was allowed and predicting no change gives 1.03", "least_change_taken_as_resolved": "0.65 eV"}}, "failed": {"barrier for electrons": "an error in a change of 1.63 eV, against a bar of 0.50 and 1.60 for predicting no change"}}, "known_limit": "Against 12 measured cases on GaN and SiC, ten of this method's conduction edges were within about 0.8 eV, as often high as low. MgO's was about 3 eV too low, and that of an oxide of Al and Ti 1.5 eV too high. So a change in the barrier for electrons between insulators was no better than predicting none.", "caveats": ["By our own rule, a cell is partly crystallised if its cations' strongest Bragg peak is over half a perfect crystal's. Glassy ones have 0.15 to 0.4 of it, and some lie between.", "The hybrid's gaps of these glasses can miss those of real films by about 2 eV either way. Silica's is 9.9 eV against a measured 8.9 (Afanas'ev and Stesmans, 2000), and MgO's barriers on GaN are 2.3 eV for holes and 0.1 for electrons, against a measured 1.2 and 2.8 (Supardan and colleagues, 2019)."], "quench_ps": 13.8, "partly_crystallised": false, "density_g_cm3": 3.205, "optical_permittivity_zz": 3.23, "gap_ev": {"r2scan": 4.41, "hse06": 5.537, "dielectric_dependent_pbe0": 6.864, "dielectric_dependent_pbe0_with_vibrations": 6.633}, "cations": {"Al": {"anions_around": 4.241, "median_bond_angstrom": 1.784}, "Sc": {"anions_around": 5.842, "median_bond_angstrom": 2.135}}, "largest_force_left_ev_angstrom": 0.059, "structure_from_learned_potential": {"lattice_angstrom": [[11.287, 0.0, 0.0], [0.0, 11.287, 0.0], [0.0, 0.0, 11.287]], "sites_fractional": [["O", 0.4603, 0.7184, 0.6304], ["O", 0.9574, 0.1433, 0.7581], ["O", 0.1078, 0.4031, 0.9664], ["O", 0.4173, 0.1624, 0.2204], ["O", 0.1199, 0.5761, 0.7884], ["Al", 0.6907, 0.978, 0.0285], ["Al", 0.9367, 0.6438, 0.4985], ["O", 0.3118, 0.6861, 0.8145], ["O", 0.4961, 0.2679, 0.614], ["Sc", 0.0977, 0.9501, 0.0822], ["O", 0.3352, 0.3446, 0.3676], ["O", 0.4512, 0.8296, 0.9046], ["Al", 0.5301, 0.5995, 0.7103], ["O", 0.2486, 0.5369, 0.2114], ["Al", 0.929, 0.3077, 0.1329], ["O", 0.0364, 0.9809, 0.906], ["Al", 0.0334, 0.5128, 0.6751], ["O", 0.4457, 0.9985, 0.5952], ["O", 0.1155, 0.0116, 0.6051], ["Al", 0.9046, 0.0183, 0.8295], ["Al", 0.6462, 0.0735, 0.7865], ["Sc", 0.3409, 0.3636, 0.5687], ["Al", 0.3419, 0.0349, 0.2747], ["Al", 0.7685, 0.3803, 0.9023], ["Al", 0.2262, 0.477, 0.0584], ["O", 0.1204, 0.8157, 0.2108], ["O", 0.7134, 0.0733, 0.6467], ["O", 0.6154, 0.3899, 0.9441], ["Al", 0.4135, 0.6625, 0.9402], ["O", 0.3877, 0.7186, 0.3102], ["Sc", 0.2525, 0.7187, 0.1612], ["O", 0.0251, 0.5068, 0.5197], ["O", 0.8398, 0.3067, 0.0112], ["Sc", 0.9631, 0.358, 0.4364], ["O", 0.276, 0.5268, 0.4819], ["Al", 0.7199, 0.7837, 0.3855], ["Sc", 0.1343, 0.7381, 0.8764], ["O", 0.8355, 0.2934, 0.5549], ["O", 0.0469, 0.2086, 0.1177], ["O", 0.834, 0.8751, 0.3306], ["Al", 0.1169, 0.3426, 0.8203], ["Al", 0.6092, 0.7894, 0.8642], ["Sc", 0.5266, 0.5853, 0.241], ["Sc", 0.3615, 0.9678, 0.9957], ["O", 0.7589, 0.0446, 0.8991], ["Sc", 0.1497, 0.0539, 0.7854], ["O", 0.4381, 0.6882, 0.095], ["O", 0.65, 0.2656, 0.1869], ["O", 0.9576, 0.4594, 0.1549], ["O", 0.9049, 0.9078, 0.7099], ["Al", 0.543, 0.9866, 0.4752], ["O", 0.7051, 0.8236, 0.9892], ["Sc", 0.3672, 0.8476, 0.7365], ["Al", 0.2802, 0.528, 0.7914], ["Sc", 0.4922, 0.8365, 0.2034], ["O", 0.6314, 0.7404, 0.2648], ["O", 0.3286, 0.0202, 0.7996], ["O", 0.7394, 0.04, 0.1629], ["O", 0.8357, 0.5188, 0.8801], ["O", 0.222, 0.8432, 0.9933], ["Al", 0.175, 0.2242, 0.0294], ["Al", 0.7379, 0.3546, 0.2924], ["O", 0.1726, 0.2092, 0.8712], ["Sc", 0.3973, 0.6535, 0.4714], ["O", 0.6432, 0.8694, 0.4922], ["O", 0.6961, 0.4872, 0.1923], ["O", 0.7407, 0.2926, 0.7729], ["O", 0.4199, 0.4831, 0.7136], ["O", 0.0078, 0.0148, 0.264], ["O", 0.9109, 0.9024, 0.0868], ["Sc", 0.011, 0.8267, 0.3409], ["O", 0.6393, 0.4963, 0.6644], ["O", 0.2283, 0.0778, 0.0568], ["O", 0.1011, 0.365, 0.3228], ["Al", 0.1771, 0.1193, 0.5157], ["Al", 0.8803, 0.2623, 0.6993], ["O", 0.8644, 0.6529, 0.1128], ["O", 0.5383, 0.5664, 0.4199], ["Al", 0.8728, 0.5621, 0.2398], ["O", 0.2688, 0.3246, 0.1064], ["O", 0.6265, 0.1063, 0.4152], ["O", 0.5487, 0.6384, 0.8615], ["O", 0.9203, 0.623, 0.6647], ["O", 0.8284, 0.4727, 0.3685], ["Al", 0.8429, 0.6487, 0.7939], ["Al", 0.3784, 0.3136, 0.2202], ["O", 0.7771, 0.6764, 0.4853], ["Sc", 0.9791, 0.5457, 0.0025], ["Al", 0.4101, 0.1217, 0.6876], ["Al", 0.6106, 0.388, 0.0989], ["Al", 0.0446, 0.8769, 0.6367], ["O", 0.6051, 0.9208, 0.7736], ["O", 0.4754, 0.4254, 0.1667], ["O", 0.7206, 0.7351, 0.758], ["Sc", 0.7326, 0.8823, 0.6486], ["Al", 0.2234, 0.4569, 0.3458], ["O", 0.0553, 0.2037, 0.4721], ["O", 0.333, 0.915, 0.1729], ["Al", 0.8655, 0.9768, 0.2176], ["O", 0.4727, 0.9663, 0.3363], ["O", 0.6465, 0.3501, 0.4188], ["O", 0.957, 0.658, 0.3368], ["O", 0.5207, 0.1633, 0.8043], ["O", 0.9383, 0.7228, 0.9024], ["Al", 0.8521, 0.7747, 0.0261], ["Sc", 0.5903, 0.1116, 0.2392], ["O", 0.3347, 0.5136, 0.945], ["O", 0.8758, 0.2675, 0.2783], ["O", 0.227, 0.0798, 0.3684], ["Sc", 0.6886, 0.5095, 0.4937], ["O", 0.1423, 0.6234, 0.0323], ["O", 0.9864, 0.3745, 0.7379], ["Sc", 0.6682, 0.2227, 0.5379], ["Sc", 0.5582, 0.3498, 0.768], ["Sc", 0.0799, 0.1778, 0.2972], ["O", 0.282, 0.1873, 0.6104], ["O", 0.2191, 0.3985, 0.7139], ["O", 0.5398, 0.985, 0.0782], ["O", 0.0195, 0.7847, 0.516], ["O", 0.164, 0.843, 0.7343]]}, "structure_after_r2scan": {"lattice_angstrom": [[11.261, -0.013, -0.069], [-0.013, 11.528, -0.044], [-0.069, -0.044, 11.131]], "sites_fractional": [["O", 0.4589, 0.7207, 0.634], ["O", 0.957, 0.1438, 0.7585], ["O", 0.1084, 0.4066, 0.9664], ["O", 0.4184, 0.1631, 0.2201], ["O", 0.1224, 0.5704, 0.7824], ["Al", 0.6875, 0.9775, 0.0258], ["Al", 0.9329, 0.6432, 0.4965], ["O", 0.3084, 0.6829, 0.8163], ["O", 0.507, 0.2911, 0.6044], ["Sc", 0.0997, 0.9468, 0.0869], ["O", 0.3384, 0.3437, 0.3684], ["O", 0.4479, 0.8273, 0.9033], ["Al", 0.5357, 0.6056, 0.7122], ["O", 0.2513, 0.5337, 0.2126], ["Al", 0.9372, 0.3126, 0.1324], ["O", 0.032, 0.9878, 0.9116], ["Al", 0.0257, 0.5131, 0.674], ["O", 0.446, 0.9975, 0.5948], ["O", 0.1178, 0.0099, 0.6075], ["Al", 0.9009, 0.0234, 0.8312], ["Al", 0.6421, 0.0756, 0.785], ["Sc", 0.3461, 0.3615, 0.5677], ["Al", 0.3433, 0.0373, 0.2734], ["Al", 0.7701, 0.3812, 0.8986], ["Al", 0.2282, 0.4752, 0.0579], ["O", 0.1246, 0.8153, 0.217], ["O", 0.7089, 0.0721, 0.6445], ["O", 0.6185, 0.3903, 0.9425], ["Al", 0.4128, 0.6621, 0.9416], ["O", 0.3835, 0.7195, 0.314], ["Sc", 0.2486, 0.7142, 0.1621], ["O", 0.0245, 0.5102, 0.5172], ["O", 0.8525, 0.314, 0.0043], ["Sc", 0.9667, 0.3595, 0.4364], ["O", 0.2763, 0.523, 0.4835], ["Al", 0.7182, 0.7839, 0.3856], ["Sc", 0.1314, 0.73, 0.8761], ["O", 0.8407, 0.2874, 0.5506], ["O", 0.0522, 0.2126, 0.12], ["O", 0.8314, 0.8749, 0.3313], ["Al", 0.1227, 0.344, 0.8208], ["Al", 0.606, 0.7922, 0.8646], ["Sc", 0.5201, 0.5873, 0.2396], ["Sc", 0.3602, 0.9632, 0.9959], ["O", 0.757, 0.0501, 0.9005], ["Sc", 0.1427, 0.0582, 0.7917], ["O", 0.4335, 0.6904, 0.0976], ["O", 0.6523, 0.2669, 0.1831], ["O", 0.9594, 0.4624, 0.1576], ["O", 0.9038, 0.9128, 0.7113], ["Al", 0.5462, 0.9903, 0.4764], ["O", 0.706, 0.8267, 0.9894], ["Sc", 0.3555, 0.8389, 0.7378], ["Al", 0.2836, 0.5257, 0.7897], ["Sc", 0.4875, 0.8362, 0.2099], ["O", 0.627, 0.7385, 0.2652], ["O", 0.3225, 0.0129, 0.8037], ["O", 0.7409, 0.0379, 0.1612], ["O", 0.834, 0.5181, 0.8744], ["O", 0.2166, 0.8403, 0.9926], ["Al", 0.1801, 0.2197, 0.0327], ["Al", 0.7421, 0.3547, 0.2914], ["O", 0.1728, 0.2106, 0.8731], ["Sc", 0.3934, 0.6505, 0.4749], ["O", 0.6441, 0.8725, 0.4916], ["O", 0.7003, 0.4862, 0.1925], ["O", 0.7424, 0.2957, 0.7663], ["O", 0.4248, 0.4917, 0.7121], ["O", 0.0079, 0.0151, 0.2635], ["O", 0.9154, 0.8927, 0.0929], ["Sc", 0.0064, 0.8216, 0.3393], ["O", 0.6448, 0.5049, 0.6665], ["O", 0.2286, 0.0754, 0.059], ["O", 0.1043, 0.3614, 0.3237], ["Al", 0.1803, 0.1172, 0.5189], ["Al", 0.8843, 0.2622, 0.6978], ["O", 0.8594, 0.6487, 0.1083], ["O", 0.533, 0.5653, 0.4192], ["Al", 0.8662, 0.5604, 0.2377], ["O", 0.2736, 0.324, 0.1039], ["O", 0.6261, 0.1087, 0.4136], ["O", 0.5501, 0.642, 0.8669], ["O", 0.9136, 0.6201, 0.6627], ["O", 0.8307, 0.4725, 0.3713], ["Al", 0.8345, 0.6471, 0.791], ["Al", 0.3829, 0.3125, 0.2206], ["O", 0.7728, 0.6748, 0.4812], ["Sc", 0.9761, 0.5423, 0.0017], ["Al", 0.4011, 0.1059, 0.6965], ["Al", 0.6115, 0.3895, 0.0988], ["Al", 0.0425, 0.8786, 0.6373], ["O", 0.6066, 0.9246, 0.7802], ["O", 0.4776, 0.4251, 0.1686], ["O", 0.7143, 0.7367, 0.7546], ["Sc", 0.7307, 0.8871, 0.6509], ["Al", 0.2256, 0.4529, 0.3462], ["O", 0.0608, 0.2043, 0.4765], ["O", 0.3312, 0.916, 0.1734], ["Al", 0.8655, 0.974, 0.2183], ["O", 0.4738, 0.9685, 0.336], ["O", 0.6499, 0.351, 0.4166], ["O", 0.9521, 0.6579, 0.334], ["O", 0.5165, 0.1646, 0.7947], ["O", 0.935, 0.7198, 0.8992], ["Al", 0.8515, 0.7717, 0.026], ["Sc", 0.5925, 0.114, 0.2352], ["O", 0.3365, 0.5157, 0.9468], ["O", 0.8795, 0.2714, 0.2766], ["O", 0.229, 0.081, 0.3689], ["Sc", 0.6861, 0.51, 0.4909], ["O", 0.1408, 0.6213, 0.0328], ["O", 0.9925, 0.3725, 0.7327], ["Sc", 0.6702, 0.2258, 0.5368], ["Sc", 0.5587, 0.3588, 0.7609], ["Sc", 0.08, 0.1757, 0.3001], ["O", 0.2886, 0.1838, 0.614], ["O", 0.2332, 0.3909, 0.7213], ["O", 0.5375, 0.9863, 0.0746], ["O", 0.0144, 0.7841, 0.5174], ["O", 0.1604, 0.8359, 0.7337]]}, "run_times": ["r²SCAN and HSE06 on the channel's crystal in our DFT code (4 atoms): 11 s on 16 vCPUs (Intel Xeon).", "melt and quench of the insulator on the channel with PET-MAD, 10 runs (302 atoms): 946 to 1,698 s each on 16 vCPUs (AMD EPYC, Intel Xeon).", "r²SCAN relaxation of the stack in our DFT code, 10 runs (392 atoms): 336 to 787 s each on 16 vCPUs (AMD EPYC, Intel Xeon).", "melt, quench and vibrations of the glass with PET-MAD, on its energy's gradient, 6 runs (120 atoms): 4,727 to 6,470 s each on 4 vCPUs (AMD EPYC).", "r²SCAN relaxation of the glass in our DFT code, 6 runs (120 atoms): 96 to 236 s each on 16 vCPUs (AMD EPYC, Intel Xeon).", "levels of the glass in our DFT code, once with HSE06 and twice with dielectric-dependent PBE0, 6 runs (120 atoms): 203 to 585 s each on 16 vCPUs (AMD EPYC, Intel Xeon)."]}